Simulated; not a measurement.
{"formula": "Sr3In2(SeO3)6", "space_group": "R-3c", "property": "spin–orbit splittings at the band edges", "method": {"name": "r²SCAN with spin–orbit coupling", "program": "dft", "known_error": "In our tests on 11 semiconductors with no atom heavier than tellurium, r²SCAN's split-off energies were typically 5% under the measured ones (in Carrier and Wei, arXiv:cond-mat/0403409), while its gaps are usually too narrow, and its spin splittings have had only one test against measurement (Sakano et al., arXiv:1205.3005)."}, "notes": ["The bands, and so the gap, were made self-consistent with spin–orbit coupling, with no atom moved.", "The crystal has an inversion, which with time reversal keeps every level twofold, so no band's spins are split.", "Coordinates of k are in the reciprocal axes of the conventional cell.", "The remaining notes are on the crystal's structure and ground state.", "The gap in r²SCAN is typically 20 to 30% too narrow, by our tests."], "structure": {"cell": {"a": 8.906, "c": 41.108}, "sites": [["Sr", "18e", 0.4134, 0, 0.25], ["In", "6a", 0, 0, 0.25], ["In", "6b", 0, 0, 0], ["Se", "36f", 0.0075, 0.2927, 0.803], ["O", "36f", 0.0526, 0.2112, 0.0321], ["O", "36f", 0.0669, 0.2429, 0.3903], ["O", "36f", 0.1013, 0.2236, 0.2179]], "relaxed_in": "r²SCAN", "starting_structure": "a guess, made by putting other elements into another crystal's structure, and relaxing or resizing it with learned potentials"}, "values": {"r²SCAN_gap_without_the_coupling_eV": 4.35, "r²SCAN_gap_with_the_coupling_eV": 4.35, "valence_top_at": "zone-boundary point k = (0, 0.5, 1)", "conduction_bottom_at": "zone-boundary point k = (0, 0, 1.5)", "valence_spin_splitting_meV": 0, "valence_spin_splitting_coefficient_α_eV_Å": 0, "conduction_spin_splitting_meV": 0, "conduction_spin_splitting_coefficient_α_eV_Å": 0}, "ground_state": {"method": "r²SCAN", "program": "dft", "energy_above_hull_meV_per_atom": 0, "magnetic_order": "none"}, "notes_on_the_results": {"notes": ["Without the coupling, neither edge is a threefold level that lies clear of the other bands, so no split-off energy is given."]}, "run_times": {"this_property": ["r²SCAN+SOC single point with band energies (58 atoms, 16 k-points, with a search for the band edges over many further k-points): 57 s on 16 vCPUs (AMD EPYC)."]}}